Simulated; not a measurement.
{"subject": "Segregation of S to the coincidence interface of Cu(111) with two sheets of graphene", "series": ["Guests at the coincidence interface of Cu(111) with two sheets of graphene, in which the guest changes", "S at the interfaces of Cu (fcc), in which the other material or the faces that meet changes"], "method": "Plane-wave PAW r²SCAN+rVV10, at a cutoff of 450 eV, with no spin–orbit coupling, zero-point energy or entropy. The periodic cell has 136 sites and one guest for every 0.66 nm² of the interface, 8.7 Å from its images. Its size is fixed, and its second interface, whose atoms are held, is 15.5 Å away across the Cu. The learned potential PET-MAD proposed forms at the interface from 56 starts. r²SCAN+rVV10 relaxed 6 of those forms, mostly the likeliest to be lowest. The perfect crystal, in a cell of 108 sites, was searched likewise. The starts had the guest both on sites and in holes, and an atom that it replaces goes to the perfect crystal. A guest beside a vacancy wasn't tried, and a large one may lie lower there. Nor was it tried on the sites of the C or inside that, where it may lie lower. Relaxations ran to 0.015 eV/Å, looser than the program's default, on 6 k-points with a Gaussian smearing of 0.25 eV. Each energy is a single point on 36 k-points, at a smearing of 0.15 eV, with a search for lower electronic states, extrapolated to no smearing. In those the program solves a few k-points and interpolates to the rest, which isn't its default, and the search's trials take a coarser mesh. The other cells' meshes are about as dense. The other methods are such single points on r²SCAN+rVV10's lowest structures, scaled to their own volume of Cu: rev-vdW-DF2 (390 eV, lengths × 1.0138) and RPBE+D4 (390 eV, lengths × 0.998). Neighbours are an element's atoms up to 1.25 times as far as its nearest. A segregation energy is a form's energy less that of the guest's lowest form in the perfect crystal, so a negative one means that the interface binds it. Whether the guest would dissolve or precipitate isn't tested.", "known_errors": "In our tests on 6 cases at interfaces, twice the area moved the lowest segregation energy by 0.04 eV on average (8% of the mean size, and at most 0.11 eV), and the change in the work of separation by 0.07 eV on average (8% of the mean size, and at most 0.18 eV). Harder searches on other potentials found a form over 0.05 eV lower, in the bulk or at the interface, in none of 20 random cases, and on the faces in 4 of 20. None of those tests had a compound wire or SiO2. ", "lab_check": "Too few measurements could be compared to pass or fail our segregation energies at interfaces. Against the only one, a loosely measured enthalpy at Al's interface with Al₂O₃, r²SCAN bound the guest too weakly, by 57% of the measured size.", "clean_interface": {"method": "r²SCAN+rVV10", "surface_cells_of_wire_and_partner": [12, 13], "angle_between_their_shortest_lattice_vectors_deg": 16.1, "wire_strain_percent": 0, "partner_principal_strains_percent": [-1.5, -1.5], "wire_thickness_A": 15.5, "partner_thickness_A": 6.6, "wire_atoms_in_a_full_layer": 12, "wire_atoms_added_at_the_interface": 0, "wires_outer_layers": [{"atoms": 12, "spacing_from_the_partners_first_layer_A": 3.26}], "pairs_across_the_interface": {"Cu-C": {"shortest_A": 3.28}}, "work_of_separation_J_m2": 0.49, "work_of_parting_one_layer_within_the_wire_J_m2": 3.25, "found_by": "learned potentials' searches over translations and the number of the wire's atoms, with the lowest forms relaxed in r²SCAN+rVV10. The orientation and termination were chosen, and the interface was kept sharp."}, "in_the_perfect_crystal": [{"form": "in place of Cu", "r²SCAN+rVV10": {"site_without_the_guest": {"neighbours": "12 Cu at a mean 2.52 Å", "Voronoi_volume_A3": 11.3}, "guest_to_neighbours_A": {"Cu": [2.54, 2.54, 2.54, 2.54, 2.55, 2.55, 2.55, 2.55, 2.55, 2.55, 2.55, 2.56]}, "guest_Voronoi_volume_A3": 11.7, "largest_move_of_the_host_A": 0.03, "guest_Bader_charge_e": -0.74}}], "at_the_interface": [{"form": "in place of Cu, 1.6 Å from the plane", "such_places_per_nm2": 4.56, "r²SCAN+rVV10": {"site_without_the_guest": {"neighbours": "9 Cu at a mean 2.51 Å and 8 C at a mean 3.72 Å", "Voronoi_volume_A3": 14.2}, "guest_to_neighbours_A": {"Cu": [2.51, 2.52, 2.53, 2.55, 2.55, 2.55, 2.61, 2.62, 2.64], "C": [3.2, 3.34, 3.5, 3.6, 3.75, 3.85, 3.88, 4.0]}, "guest_Voronoi_volume_A3": 14.8, "largest_move_of_the_host_A": 0.07, "guest_Bader_charge_e": -0.77, "segregation_energy_eV": -1.52}}, {"form": "in place of Cu, 1.6 Å from the plane", "such_places_per_nm2": 4.56, "r²SCAN+rVV10": {"site_without_the_guest": {"neighbours": "9 Cu at a mean 2.51 Å and 8 C at a mean 3.72 Å", "Voronoi_volume_A3": 14.2}, "guest_to_neighbours_A": {"Cu": [2.51, 2.51, 2.53, 2.54, 2.55, 2.55, 2.62, 2.62, 2.64], "C": [3.21, 3.34, 3.5, 3.61, 3.75, 3.85, 3.89, 4.0]}, "guest_Voronoi_volume_A3": 14.9, "largest_move_of_the_host_A": 0.08, "guest_Bader_charge_e": -0.77, "segregation_energy_eV": -1.52}}, {"form": "in place of Cu, 1.6 Å from the plane", "such_places_per_nm2": 4.56, "r²SCAN+rVV10": {"site_without_the_guest": {"neighbours": "9 Cu at a mean 2.51 Å and 8 C at a mean 3.69 Å", "Voronoi_volume_A3": 14.2}, "guest_to_neighbours_A": {"Cu": [2.49, 2.5, 2.53, 2.54, 2.57, 2.57, 2.6, 2.63, 2.65], "C": [3.25, 3.29, 3.52, 3.58, 3.76, 3.8, 3.81, 3.83]}, "guest_Voronoi_volume_A3": 14.8, "largest_move_of_the_host_A": 0.08, "guest_Bader_charge_e": -0.77, "segregation_energy_eV": -1.52}}, {"form": "in place of Cu, 1.6 Å from the plane", "such_places_per_nm2": 4.56, "r²SCAN+rVV10": {"site_without_the_guest": {"neighbours": "9 Cu at a mean 2.51 Å and 8 C at a mean 3.70 Å", "Voronoi_volume_A3": 14.2}, "guest_to_neighbours_A": {"Cu": [2.47, 2.48, 2.52, 2.55, 2.58, 2.6, 2.6, 2.61, 2.68], "C": [3.3, 3.32, 3.48, 3.53, 3.67, 3.69, 3.88, 3.93]}, "guest_Voronoi_volume_A3": 14.8, "largest_move_of_the_host_A": 0.13, "guest_Bader_charge_e": -0.77, "segregation_energy_eV": -1.51}}, {"form": "interstitial, 0.6 Å from the plane", "such_places_per_nm2": 1.52, "r²SCAN+rVV10": {"nearest_site_of_the_clean_cell_A": 1.79, "guest_to_neighbours_A": {"Cu": [2.11, 2.12, 2.12], "C": [2.84, 2.84, 2.86, 2.86, 2.88, 2.88]}, "guest_Voronoi_volume_A3": 14.9, "largest_move_of_the_host_A": 0.33, "guest_Bader_charge_e": -0.61, "segregation_energy_eV": -0.69}}, {"form": "interstitial, 0.6 Å from the plane", "such_places_per_nm2": 4.56, "r²SCAN+rVV10": {"nearest_site_of_the_clean_cell_A": 1.78, "guest_to_neighbours_A": {"Cu": [2.11, 2.12, 2.12], "C": [2.67, 2.78, 2.82, 3.02, 3.07, 3.16, 3.23]}, "guest_Voronoi_volume_A3": 15.0, "largest_move_of_the_host_A": 0.39, "guest_Bader_charge_e": -0.61, "segregation_energy_eV": -0.68}}], "lowest_form": {"segregation_energy_eV": {"r²SCAN+rVV10": -1.52, "rev-vdW-DF2": -1.26, "RPBE+D4": -1.45}, "agreement": "The methods agree on the sign. In r²SCAN+rVV10, rev-vdW-DF2 and RPBE+D4 the interface binds the guest. They span 0.26 eV, or 17% of the largest."}, "cohesion": {"method": "The cell is parted between its two materials by 13 Å of vacuum, with a dipole correction, and relaxed. The change in the work of separation is the guest's energy on the faces less that in its lowest form at the interface (Rice and Wang's measure), so a positive one strengthens it and a negative one embrittles it. This is ideal brittle parting, with no plasticity, and it matters only as far as the guest gathers there. r²SCAN+rVV10 relaxed 5 of the potential's forms on the faces. The two materials stay joined at the cell's second interface.", "lab_check": "This sort missed its lab check, of the sign of a guest's effect on adhesion. With the guest in the lowest form that counted on either face, r²SCAN (in some cases r²SCAN+rVV10) had the right sign in 12 of 13 cases where it lowers a measured adhesion, and in 6 of 11 where it raises one (3 of 11 before we found values on oxides' faces unsound, and stopped counting them). With the guest kept on the wire's face those were 9 of 13 and 9 of 11. Most of the measurements are loose, and a bare face can be far more reactive than a real one.", "with_the_guest_on_the_face_of_the_wire": {"form": "added, 1.7 Å beyond the outermost plane of the face of Cu", "r²SCAN+rVV10": {"guest_to_neighbours_A": {"Cu": [2.21, 2.21, 2.21]}, "largest_move_of_the_host_A": 0.11, "guest_Bader_charge_e": -0.63, "change_in_work_function_eV": 0.27, "segregation_energy_eV": -2.18}, "change_in_work_of_separation_eV_per_guest": {"r²SCAN+rVV10": -0.66, "rev-vdW-DF2": -0.57, "RPBE+D4": -0.47}, "at_this_coverage": {"r²SCAN+rVV10": {"J_m2": -0.16, "percent_of_the_clean_work": -32.8}}, "agreement": "The methods agree on the sign. In r²SCAN+rVV10, rev-vdW-DF2 and RPBE+D4 it lowers the work of separation of the interface. They span 0.19 eV, or 29% of the largest."}, "with_the_guest_on_the_face_of_the_other_material": {"form": "added, 2.2 Å beyond the outermost plane of the face of C", "r²SCAN+rVV10": {"guest_to_neighbours_A": {"C": [1.91, 1.92]}, "largest_move_of_the_host_A": 0.47, "guest_Bader_charge_e": -0.11, "change_in_work_function_eV": 0.69, "segregation_energy_eV": 2.03}, "change_in_work_of_separation_eV_per_guest": {"r²SCAN+rVV10": 3.55, "rev-vdW-DF2": 3.22, "RPBE+D4": 3.54}, "at_this_coverage": {"r²SCAN+rVV10": {"J_m2": 0.86, "percent_of_the_clean_work": 176.2}}, "agreement": "The methods agree on the sign. In r²SCAN+rVV10, rev-vdW-DF2 and RPBE+D4 it raises the work of this parting, which isn't the easiest. They span 0.33 eV, or 9% of the largest."}}, "structure": {"about": "The lowest form at the interface, relaxed in r²SCAN+rVV10, in Å, from the guest outwards. The interface is normal to z.", "cell": [[7.552, 4.36, 0.0], [-7.552, 4.36, 0.0], [0.0, 0.0, 22.1]], "atoms": "S 0.00 0.00 0.00; Cu -1.25 2.17 -0.13; Cu 1.27 2.17 -0.13; Cu -2.52 -0.02 -0.13; Cu -1.26 -2.21 -0.14; Cu 2.54 -0.02 -0.14; Cu 1.27 -2.21 -0.13; Cu -1.24 0.70 -2.19; Cu 1.26 0.70 -2.19; Cu 0.01 -1.47 -2.19; C -0.38 0.08 3.18; C 0.98 0.41 3.17; C -0.76 -1.26 3.17; C -1.35 1.08 3.16; Cu 0.01 2.90 -2.19; Cu -2.52 -1.48 -2.19; Cu 2.54 -1.48 -2.19; C 1.95 -0.59 3.15; C 1.37 1.75 3.15; C 0.20 -2.27 3.15; C 1.56 -1.93 3.14; C -0.96 2.42 3.14; C -2.12 -1.60 3.16; C 0.40 2.76 3.14; C -2.70 0.75 3.14; Cu -3.77 2.16 -0.16; Cu 0.01 4.34 -0.16; Cu 3.78 2.16 -0.16; Cu -2.49 2.88 -2.18; Cu -3.75 0.69 -2.17; Cu 2.51 2.88 -2.17; Cu 3.77 0.70 -2.18; Cu -1.25 -3.64 -2.18; C -3.09 -0.59 3.14; Cu 0.01 1.43 -4.23; Cu -1.25 -0.75 -4.23; Cu 1.27 -0.75 -4.24; C 3.30 -0.26 3.14; C 2.72 2.09 3.14; C -0.18 -3.61 3.14; C 3.69 1.08 3.15; Cu -5.03 -0.02 -0.14; Cu 5.05 -0.02 -0.15; Cu -2.50 1.43 -4.22; Cu 2.52 1.43 -4.22; C -3.67 1.75 3.13; Cu 0.01 -2.92 -4.22; C 4.27 -1.26 3.14; C -4.44 -0.93 3.13; Cu -1.25 3.62 -4.23; Cu 1.27 3.62 -4.23; Cu -3.78 -0.75 -4.23; Cu 3.79 -0.75 -4.23; C -5.02 1.42 3.13; C 5.04 1.42 3.15; C -5.41 0.08 3.12; Cu 0.01 -0.02 -6.29; C 0.97 0.42 6.42; C 5.62 -0.93 3.14; C 0.58 -0.92 6.42; C 0.00 1.43 6.42; C -0.77 -1.26 6.43; C -1.35 1.09 6.42; C -1.74 -0.25 6.42; Cu -6.28 0.72 -2.18; Cu -5.02 1.43 -4.23; Cu 5.03 1.43 -4.23; Cu -1.25 2.16 -6.28; Cu 1.27 2.16 -6.28; Cu -2.51 -0.02 -6.28; Cu 2.53 -0.02 -6.28; Cu -1.25 -2.20 -6.28; Cu 1.27 -2.20 -6.28; C 6.01 0.41 3.14; C 2.33 0.76 6.42; C 1.55 -1.93 6.43; C 0.39 2.77 6.42; C -1.16 -2.60 6.43; C -2.32 2.10 6.42; C -3.10 -0.58 6.43; C 3.29 -0.25 6.43; C 2.91 -1.59 6.43; C 2.71 2.10 6.43; C 1.16 -3.27 6.43; C 1.75 3.10 6.42; C -0.19 -3.60 6.43; C -6.77 -0.26 3.13; C -0.58 3.78 6.42; C -3.48 -1.93 6.43; C -3.68 1.76 6.43; C -4.07 0.42 6.43; Cu -3.77 2.16 -6.28; Cu 0.01 4.34 -6.28; Cu 3.78 2.16 -6.28; C 4.65 0.09 6.43; Cu -5.03 -0.02 -6.28; Cu 5.04 -0.02 -6.28; C 5.04 1.43 6.43; C -5.42 0.09 6.43; Cu -1.25 0.70 -8.33; Cu 1.27 0.70 -8.33; Cu 0.01 -1.48 -8.33; C 5.62 -0.92 6.43; Cu 0.01 2.88 -8.33; Cu -2.51 -1.48 -8.33; Cu 2.52 -1.48 -8.33; Cu -2.51 2.88 -8.33; Cu 2.52 2.88 -8.33; Cu -3.77 0.70 -8.33; Cu 3.78 0.70 -8.33; Cu 0.00 -0.03 9.69; Cu -1.26 2.15 9.69; Cu 1.26 2.16 9.69; Cu -2.52 -0.03 9.69; Cu 2.52 -0.02 9.69; Cu -1.26 -2.21 9.69; Cu 1.26 -2.20 9.69; Cu -6.29 0.70 -8.33; Cu 6.30 0.70 -8.33; Cu 0.00 1.43 -10.37; Cu 1.26 -0.75 -10.38; Cu -1.26 -0.75 -10.38; Cu 0.00 4.34 9.69; Cu -3.77 2.15 9.69; Cu 3.78 2.16 9.69; Cu -2.52 1.43 -10.38; Cu 2.52 1.43 -10.38; Cu 0.00 -2.93 -10.38; Cu 5.04 -0.03 9.69; Cu -5.04 -0.03 9.69; Cu 1.26 3.61 -10.38; Cu -1.26 3.61 -10.38; Cu -3.77 -0.75 -10.38; Cu 3.78 -0.75 -10.38; Cu -5.03 1.43 -10.38; Cu 5.04 1.43 -10.38"}, "run_times": ["r²SCAN+rVV10 stresses of the perfect crystal, for its lattice, in the DFT code (1 atoms): 5 s on 16 vCPUs (AMD EPYC).", "relaxations with the learned potential PET-MAD, which propose the guest's sites, 3 runs (108 to 136 atoms): 103 to 237 s each on 16 vCPUs (AMD EPYC).", "r²SCAN+rVV10 relaxation, 21 runs (108 to 137 atoms): 95 to 2,025 s each on 8 vCPUs (AMD EPYC, Intel Xeon).", "r²SCAN+rVV10 single point, with a search for lower electronic states, in the DFT code, 14 runs (108 to 137 atoms): 357 to 1,873 s each on 16 vCPUs (AMD EPYC, Intel Xeon).", "rev-vdW-DF2 stresses of the perfect crystal, for its lattice, in the DFT code (1 atoms): 6 s on 16 vCPUs (AMD EPYC).", "rev-vdW-DF2 single point, with a search for lower electronic states, in the DFT code, 2 runs (108 atoms): 392 to 419 s each on 8 vCPUs (AMD EPYC).", "RPBE+D4 stresses of the perfect crystal, for its lattice, in the DFT code (1 atoms): 6 s on 16 vCPUs (AMD EPYC).", "RPBE+D4 single point, with a search for lower electronic states, in the DFT code, 2 runs (108 atoms): 367 to 452 s each on 8 vCPUs (AMD EPYC, Intel Xeon).", "rev-vdW-DF2 single point, with a search for lower electronic states, in the DFT code, 5 runs (136 to 137 atoms): 227 to 954 s each on 16 vCPUs (AMD EPYC, Intel Xeon).", "RPBE+D4 single point, with a search for lower electronic states, in the DFT code, 5 runs (136 to 137 atoms): 257 to 1,960 s each on 16 vCPUs (AMD EPYC, Intel Xeon, Intel Xeon 6975P-C).", "rev-vdW-DF2 single point, with a search for lower electronic states, in the DFT code (136 atoms): 24 s on one H200.", "RPBE+D4 single point, with a search for lower electronic states, in the DFT code (136 atoms): 29 s on one H200."]}